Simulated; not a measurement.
{"material": "amorphous SiO₂/largely crystalline HfO₂ with an oxide layer of 50% Ba and 50% Bi", "family": "dipole layers between amorphous silica and largely crystalline hafnia", "design": {"dopant": "Ba", "codopant": "Bi", "share": 50}, "added_cations_1e14_per_cm2": {"Ba": 3.63, "Bi": 3.63}, "method": "Learned potentials made this structure. NEP89 quenched the two films, and PET-MAD relaxed them, and then, with every mass set to 25 u, melted the middle of the stack at 5000 K, held it at 3200 K for 4.5 ps, cooled it to 1400 K in 9 ps and then to 100 K, and relaxed it. r²SCAN at 500 eV (PAW, Γ point, dipole correction) then relaxed it for up to 12 steps, towards 0.12 eV/Å. Atoms tagged 0 stayed where the potentials put them, and those tagged 2 moved as one body. The undoped stacks' and crystalline oxides' values were calculated beforehand in the DFT code, with the same PAW files. A threshold shift is the vacuum step of a blank, which is the same stack with a layer of HfO₂, less this stack's.", "check_against_measurements": "This method missed its check: for six elements, differences between mean shifts were 0.32 V off, where 0.25 was allowed and predicting no change gives 0.44. That supports a large change's direction, and not its size. The other quantities are unchecked. No measured shift was compared for Ba. No measured shift was compared for Bi.", "limits": "There is no silicon channel, gate metal or fixed charge, and the layer was put at the interface by hand. The potentials have no explicit long-range electrostatics. PET-MAD's energies favour large dipoles more than r²SCAN's do, so it probably exaggerates differences between layers. The slab's free faces can set its gap. The melt's height is fixed by an assumed volume for each oxide, which the added thickness mostly repeats.", "note": "This is one small glass. Its step scatters from glass to glass by 0.6 to 1.2 V, depending on the layer, so only the mean of many is a prediction. A state's shares are as the DFT code divides it among the atoms, and another division would give other shares.", "zero_of_the_shifts": "The blank only adds HfO₂ to HfO₂, which should shift nothing, yet its vacuum step lies 0.26 ± 0.05 V from that of the stack with no layer, for an unknown cause. So the zero of these shifts is unsure by about that much, and those from the blank were mostly more negative than the measured ones.", "threshold_shift_of_all_cells_V": {"mean": -1.156, "standard_error": 0.077, "cells": 127, "mean_from_the_stack_with_no_layer": -0.893}, "r2SCAN": {"vacuum_step_hafnia_less_silica_eV": -0.423, "slab_gap_eV": 3.463, "highest_filled_state_shares": {"O": 0.96, "Si": 0.0, "Hf": 0.04, "Bi": 0.0, "Ba": 0.0}, "lowest_empty_state_shares": {"O": 0.47, "Si": 0.02, "Hf": 0.04, "Bi": 0.46, "Ba": 0.01}, "threshold_shift_V": -1.17, "largest_force_left_eV_per_angstrom": 0.118, "dopants": {"Ba": {"effective_coordination_number": 6.61, "oxygen_bond_angstrom": 2.793, "share_of_its_oxygens_on_Si": 0.35, "share_of_its_oxygens_on_Hf": 0.65}, "Bi": {"effective_coordination_number": 3.55, "oxygen_bond_angstrom": 2.193, "share_of_its_oxygens_on_Si": 0.33, "share_of_its_oxygens_on_Hf": 0.42}}, "Si_O_Si_bridges": 44, "oxygens_on_one_Si": 8, "O_O_bonds": 0}, "structure_from_the_learned_potentials": {"cell_angstrom": [10.5, 10.5, 29.0], "elements": "O O O Si O Si O Si O O O Si Si O Si O Si O O Si O O O Si Si O O O Si Si O Si O Si O Si O Si O Si O O Si O Si O O O O Si O O O O O O O O O O Si O Si O Si O O O O O Si O O O O O Hf O Hf Hf Hf Hf O O O O Hf O O Hf O O Hf O O Hf O O Hf O O O Hf O O O O Hf O Hf Hf O O O Hf O Hf O Hf O Hf O O Hf O O O O O O O O O O Hf Hf O Hf O Hf O O Hf O O O O O Bi O Bi O Ba O Ba Bi O Ba O Ba Bi O", "tags": "000101100101110000010110110111000110101010011011010010101100001101010001111121112211212122222212221121112121221222111212111222212112112122122112111111111111111111", "positions_angstrom": [[5.747, 2.725, 7.392], [1.735, 3.892, 5.423], [0.318, 4.396, 7.57], [6.254, 3.102, 8.898], [6.294, 5.914, 7.252], [4.969, 4.093, 11.38], [9.893, 1.059, 9.8], [0.259, 4.372, 5.942], [9.318, 0.576, 5.162], [0.539, 6.225, 14.39], [5.131, 6.697, 5.156], [9.794, 7.477, 10.475], [0.68, 5.168, 8.962], [1.36, 4.885, 12.398], [8.843, 1.992, 5.822], [10.344, 5.91, 5.539], [7.461, 5.685, 8.354], [9.013, 8.357, 5.802], [1.593, 8.544, 7.526], [6.948, 7.989, 10.12], [6.5, 4.325, 5.201], [5.875, 8.93, 9.336], [10.165, 0.171, 12.319], [5.953, 2.95, 5.803], [1.815, 7.908, 8.982], [6.585, 7.912, 11.674], [3.918, 0.04, 8.388], [9.988, 5.942, 9.839], [1.624, 5.069, 14.054], [4.382, 8.989, 8.7], [9.634, 3.344, 5.332], [9.035, 6.769, 6.004], [1.346, 0.962, 8.194], [1.801, 3.687, 11.4], [5.152, 3.963, 9.76], [6.416, 5.857, 5.623], [0.653, 8.29, 10.047], [2.049, 9.017, 6.043], [8.693, 2.387, 11.703], [10.226, 0.905, 8.225], [6.936, 6.439, 9.657], [4.352, 7.884, 7.495], [3.193, 3.701, 6.151], [1.802, 6.316, 8.734], [5.726, 6.991, 12.746], [0.735, 9.336, 5.186], [3.194, 8.427, 9.695], [5.262, 5.57, 12.01], [9.304, 1.963, 7.391], [7.088, 1.893, 11.488], [8.743, 6.346, 7.576], [9.842, 10.011, 7.498], [3.428, 3.535, 11.63], [4.4, 3.028, 5.238], [9.691, 7.434, 12.078], [3.531, 5.275, 6.632], [6.743, 1.886, 9.86], [1.388, 4.054, 9.887], [7.236, 1.981, 5.487], [2.794, 10.474, 6.151], [9.833, 9.723, 5.898], [7.792, 6.409, 5.048], [10.047, 1.469, 11.367], [6.111, 3.126, 12.072], [3.943, 6.858, 6.259], [8.523, 8.371, 9.923], [7.516, 4.09, 8.671], [3.11, 5.587, 14.336], [2.828, 7.73, 5.445], [3.059, 2.506, 7.274], [2.815, 0.906, 7.503], [6.88, 0.534, 12.258], [5.54, 7.486, 20.238], [8.877, 6.491, 16.106], [10.001, 1.038, 17.412], [3.428, 4.687, 16.823], [0.269, 5.344, 23.521], [1.122, 3.665, 14.673], [7.177, 1.049, 19.871], [0.244, 8.96, 19.648], [2.02, 8.008, 22.417], [7.268, 5.345, 23.521], [5.167, 8.427, 15.786], [1.962, 7.983, 20.242], [7.269, 6.597, 21.938], [6.843, 6.824, 13.945], [9.018, 8.008, 22.42], [8.014, 5.381, 18.702], [7.266, 3.873, 22.134], [5.515, 2.757, 22.424], [0.267, 9.123, 22.134], [9.017, 4.197, 23.949], [7.27, 0.092, 23.527], [7.266, 1.346, 21.946], [5.824, 5.916, 16.419], [0.268, 0.091, 23.528], [5.523, 9.445, 23.949], [2.018, 4.194, 23.951], [0.098, 1.713, 19.465], [1.981, 2.531, 20.199], [7.271, 9.126, 22.13], [0.731, 5.893, 17.353], [9.52, 4.909, 17.445], [3.638, 2.334, 18.14], [5.513, 1.389, 23.9], [2.287, 7.904, 15.752], [2.016, 6.637, 23.889], [2.341, 3.915, 18.27], [5.518, 6.64, 23.891], [3.767, 5.344, 23.52], [3.969, 1.507, 19.896], [3.765, 3.871, 22.131], [9.016, 9.443, 23.952], [9.02, 1.387, 23.9], [3.868, 6.524, 16.078], [7.273, 1.031, 17.896], [8.565, 10.05, 17.448], [2.015, 1.384, 23.902], [0.367, 7.497, 16.038], [5.516, 4.199, 23.946], [7.43, 7.016, 19.636], [10.319, 8.706, 17.706], [1.358, 0.071, 19.378], [2.016, 2.754, 22.426], [0.268, 6.596, 21.936], [3.768, 6.597, 21.936], [2.021, 9.442, 23.947], [3.729, 7.388, 17.914], [9.02, 6.638, 23.893], [5.64, 2.564, 20.234], [3.1, 5.067, 19.608], [0.268, 1.344, 21.944], [8.992, 3.632, 16.023], [9.062, 10.381, 19.58], [9.016, 2.756, 22.425], [3.619, 6.91, 19.781], [3.765, 1.345, 21.944], [5.521, 8.008, 22.417], [9.085, 7.842, 20.31], [3.77, 0.092, 23.527], [3.773, 9.124, 22.133], [0.32, 3.427, 18.287], [6.994, 7.473, 16.072], [0.268, 3.871, 22.134], [7.428, 8.233, 18.013], [3.353, 0.008, 13.795], [8.844, 2.411, 20.235], [0.921, 2.338, 11.703], [5.397, 9.948, 14.148], [5.296, 0.084, 19.645], [8.833, 9.247, 13.277], [1.918, 1.434, 15.997], [1.972, 8.447, 12.951], [10.396, 8.926, 14.618], [5.892, 3.346, 17.116], [10.403, 1.928, 15.489], [4.493, 7.91, 13.166], [8.846, 5.083, 13.634], [7.883, 9.417, 15.654], [3.338, 9.935, 17.14], [3.313, 2.019, 14.541], [4.983, 1.232, 15.584]]}, "structure_after_r2SCAN": {"cell_angstrom": [10.5, 10.5, 29.0], "elements": "O O O Si O Si O Si O O O Si Si O Si O Si O O Si O O O Si Si O O O Si Si O Si O Si O Si O Si O Si O O Si O Si O O O O Si O O O O O O O O O O Si O Si O Si O O O O O Si O O O O O Hf O Hf Hf Hf Hf O O O O Hf O O Hf O O Hf O O Hf O O Hf O O O Hf O O O O Hf O Hf Hf O O O Hf O Hf O Hf O Hf O O Hf O O O O O O O O O O Hf Hf O Hf O Hf O O Hf O O O O O Bi O Bi O Ba O Ba Bi O Ba O Ba Bi O", "tags": "000101100101110000010110110111000110101010011011010010101100001101010001111121112211212122222212221121112121221222111212111222212112112122122112111111111111111111", "positions_angstrom": [[5.747, 2.725, 7.392], [1.735, 3.892, 5.423], [0.318, 4.396, 7.57], [6.259, 3.082, 8.891], [6.294, 5.914, 7.252], [4.842, 3.955, 11.326], [9.83, 0.973, 9.783], [0.259, 4.372, 5.942], [9.318, 0.576, 5.162], [0.058, 5.944, 14.339], [5.131, 6.697, 5.156], [9.705, 7.45, 10.444], [0.64, 5.147, 8.976], [1.076, 4.663, 12.355], [8.843, 1.992, 5.822], [10.344, 5.91, 5.539], [7.461, 5.685, 8.354], [9.013, 8.357, 5.802], [1.593, 8.544, 7.526], [6.866, 7.956, 10.123], [6.5, 4.325, 5.201], [5.826, 8.922, 9.341], [9.974, 0.04, 12.322], [5.953, 2.95, 5.803], [1.766, 7.895, 8.989], [6.426, 7.815, 11.652], [3.918, 0.04, 8.388], [9.923, 5.919, 9.808], [1.162, 4.801, 14.02], [4.34, 8.982, 8.706], [9.634, 3.344, 5.332], [9.035, 6.769, 6.004], [1.346, 0.962, 8.194], [1.666, 3.538, 11.363], [5.088, 3.868, 9.716], [6.416, 5.857, 5.623], [0.567, 8.263, 10.017], [2.049, 9.017, 6.043], [8.614, 2.3, 11.691], [10.226, 0.905, 8.225], [6.901, 6.406, 9.655], [4.352, 7.884, 7.495], [3.193, 3.701, 6.151], [1.769, 6.296, 8.767], [5.483, 6.872, 12.637], [0.735, 9.336, 5.186], [3.146, 8.415, 9.679], [5.096, 5.443, 11.913], [9.304, 1.963, 7.391], [7.016, 1.786, 11.446], [8.743, 6.346, 7.576], [9.842, 10.011, 7.498], [3.3, 3.424, 11.572], [4.4, 3.028, 5.238], [9.547, 7.378, 12.034], [3.531, 5.275, 6.632], [6.738, 1.84, 9.809], [1.296, 3.978, 9.861], [7.236, 1.981, 5.487], [2.794, 10.474, 6.151], [9.833, 9.723, 5.898], [7.792, 6.409, 5.048], [9.945, 1.334, 11.365], [6.009, 3.013, 12.022], [3.943, 6.858, 6.259], [8.432, 8.36, 9.915], [7.516, 4.09, 8.671], [2.636, 5.376, 14.292], [2.828, 7.73, 5.445], [3.059, 2.506, 7.274], [2.815, 0.906, 7.503], [6.806, 0.414, 12.175], [4.894, 7.167, 20.15], [8.378, 6.195, 16.039], [9.414, 0.733, 17.297], [2.871, 4.407, 16.752], [-0.412, 4.991, 23.417], [0.612, 3.4, 14.606], [6.503, 0.726, 19.768], [-0.404, 8.648, 19.6], [1.339, 7.656, 22.312], [6.587, 4.992, 23.417], [4.672, 8.178, 15.657], [1.3, 7.645, 20.138], [6.588, 6.244, 21.833], [6.515, 6.652, 13.882], [8.337, 7.655, 22.315], [7.382, 5.062, 18.586], [6.586, 3.52, 22.029], [4.834, 2.404, 22.319], [-0.414, 8.771, 22.029], [8.336, 3.844, 23.844], [6.589, -0.26, 23.423], [6.585, 0.994, 21.841], [5.322, 5.638, 16.285], [-0.413, -0.261, 23.423], [4.842, 9.093, 23.844], [1.337, 3.842, 23.846], [-0.552, 1.4, 19.388], [1.301, 2.239, 20.109], [6.59, 8.773, 22.026], [0.199, 5.518, 17.303], [8.927, 4.592, 17.366], [2.936, 2.059, 18.026], [4.832, 1.036, 23.795], [1.775, 7.59, 15.748], [1.335, 6.284, 23.784], [1.676, 3.678, 18.148], [4.837, 6.287, 23.786], [3.086, 4.992, 23.415], [3.273, 1.239, 19.788], [3.084, 3.519, 22.026], [8.335, 9.091, 23.847], [8.339, 1.034, 23.795], [3.368, 6.225, 16.059], [6.657, 0.703, 17.799], [7.986, 9.753, 17.378], [1.334, 1.032, 23.797], [-0.15, 7.191, 16.019], [4.834, 3.846, 23.841], [6.778, 6.684, 19.538], [9.726, 8.375, 17.652], [0.705, -0.238, 19.322], [1.335, 2.402, 22.322], [-0.413, 6.244, 21.831], [3.087, 6.244, 21.831], [1.34, 9.09, 23.842], [3.223, 7.109, 17.862], [8.34, 6.285, 23.789], [4.977, 2.249, 20.121], [2.511, 4.752, 19.499], [-0.413, 0.992, 21.84], [8.467, 3.349, 15.898], [8.422, 10.062, 19.489], [8.335, 2.404, 22.32], [2.975, 6.603, 19.707], [3.084, 0.993, 21.839], [4.84, 7.656, 22.312], [8.415, 7.515, 20.209], [3.089, -0.261, 23.422], [3.092, 8.772, 22.028], [-0.335, 3.104, 18.196], [6.513, 7.194, 15.979], [-0.413, 3.519, 22.029], [6.838, 7.926, 17.923], [2.916, -0.315, 13.727], [8.163, 2.077, 20.124], [0.863, 2.142, 11.637], [4.972, 9.712, 14.127], [4.577, -0.194, 19.471], [8.545, 9.118, 13.201], [1.333, 1.075, 15.826], [1.627, 8.058, 13.038], [9.978, 8.687, 14.648], [5.268, 3.052, 17.094], [9.831, 1.61, 15.378], [4.208, 7.756, 12.97], [8.389, 4.794, 13.564], [7.371, 9.131, 15.554], [2.811, 9.656, 17.087], [2.753, 1.68, 14.419], [4.412, 0.979, 15.528]]}, "run_times": ["melt and quench of 2 cells with the learned potential PET-MAD, 64 runs (162 atoms): 2,281 to 5,493 s each on 4 vCPUs (AMD EPYC, Intel Xeon).", "r²SCAN relaxation, 128 runs (162 atoms): 98 to 1,058 s each on 16 vCPUs (AMD EPYC, Intel Xeon).", "HSE06 single point, 4 runs (162 atoms): 398 to 1,083 s each on 16 vCPUs (AMD EPYC, Intel Xeon)."]}